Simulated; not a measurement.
{"formula": "Sc3SiN", "space_group": "Cmcm", "property": "electric field gradients and quadrupole couplings", "method": {"name": "r²SCAN", "program": "dft", "known_error": "In our tests on 74 crystals, none a known magnet or with a U, 83 quadrupole couplings lay typically 10% from the measured ones, but small ones can be far off, and in four salts with nearly degenerate d orbitals Fe's Mössbauer splittings were mostly 1.6 to 3 times too large."}, "notes": ["The gradients are for atoms at rest. Vzz is the tensor's principal value of largest size. A coupling is the size of eQVzz/h, for the isotope's tabulated quadrupole moment Q (Stone, IAEA, INDC(NDS)-0833, 2021). A site's number counts its element's sites in the structure's order."], "caution": "Some of these results are doubtful; see the notes after them.", "values": {"sites": {"Sc1": {"Vzz_1e21_V_per_m2": 4.97, "asymmetry": 0.97, "isotope": "45Sc", "quadrupole_coupling_size_MHz": 26.4, "highest_NQR_line_MHz": 5.09}, "Sc2": {"Vzz_1e21_V_per_m2": 2.48, "asymmetry": 0.04, "Vzz_axis": "at 87° to its shortest bond (to N)", "isotope": "45Sc", "quadrupole_coupling_size_MHz": 13.2, "highest_NQR_line_MHz": 2.83}, "Si": {"Vzz_1e21_V_per_m2": 4.47, "asymmetry": 0.25}, "N": {"Vzz_1e21_V_per_m2": 0.47, "asymmetry": 0.66, "isotope": "14N", "quadrupole_coupling_size_MHz": 0.232, "highest_NQR_line_MHz": 0.212}}}, "structure": {"cell": {"a": 3.324, "b": 11.378, "c": 8.66}, "sites": [["Sc", "4c", 0, 0.0486, 0.25], ["Sc", "8f", 0, 0.3734, 0.0462], ["Si", "4c", 0, 0.7448, 0.25], ["N", "4a", 0, 0, 0]], "relaxed_in": "r²SCAN", "starting_structure": "a calculated one from the Alexandria database"}, "ground_state": {"method": "r²SCAN", "program": "dft", "energy_above_hull_meV_per_atom": 69, "magnetic_order": "antiferromagnetic"}, "notes_on_the_results": {"notes": ["At Si and N, a coarser mesh of k-points may change the gradient by up to a quarter, or by 0.04 × 10²¹ V/m² where it is small.", "The gradients are those of the magnetic state, whose order, uneven filling of the orbitals or slight distortion can give a site a gradient or an asymmetry that the structure's symmetry forbids. Where it makes a site's atoms differ, the largest is given. Vzz runs from +2.34 to +2.48 at Sc2. An NQR line leaves out the hyperfine field of that order, which would split it.", "Where the asymmetry is near 1, Vzz's sign and axis say little.", "The remaining notes are on the crystal's structure and ground state.", "Each spin is spread over several atoms or lies between them. The spin density's absolute value adds up to 0.85 μB per formula unit, and the moments within atomic spheres, without their signs, to 0.28. The state that counts as parallel spins has a net moment of 0.40 μB per formula unit. DFT often gives a metal weak moments that the real one lacks, so this one's may not be real."]}, "run_times": {"this_property": ["r²SCAN single point with electric field gradients, 3 runs (20 atoms, spin-polarised): from 4.5 min (320 k-points) to 11 min (640 k-points) on 16 vCPUs (Intel Xeon), summing to 21 min.", "r²SCAN single point with electric field gradients (20 atoms, 320 k-points, spin-polarised): 11 min on 4 vCPUs (Intel Xeon).", "Together these used 6.3 vCPU-hours."]}}